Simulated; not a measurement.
{"formula": "Cs2CuAmCl6", "space_group": "Fm-3m", "property": "plasma frequency and Fermi velocity", "method": {"name": "r²SCAN+rVV10", "program": "The DFT code and BoltzTraP2 26.3.1", "known_error": "In our tests on 28 metals, its plasma frequencies missed the measured ones by 13% in the median and were mostly too high, most of all in the magnets Fe and FeSn, at 1.7 and 2.6 times the measured."}, "notes": ["BoltzTraP2 interpolated the bands from 580 irreducible k-points. The sums over the Fermi surface are at 300 K, without spin–orbit coupling. The plasma frequency is Drude's, unscreened. All electrons are taken to have one mean free path λ, which isn't calculated. Correlations that make electrons heavier are left out.", "In reality an actinide's 5f bands are much changed by spin–orbit coupling and by correlation, which are left out, so these figures are only a rough guide wherever those bands reach the Fermi level.", "These are the figures of the magnetic order that is given, and can change much with that order.", "The remaining notes are on the crystal's structure and ground state.", "Nearly all the compounds of Am from which the hull is built are copies of like elements' compounds, so a missing competing phase is likelier than usual.", "r²SCAN binds monovalent Cu in halides too weakly against divalent Cu and the metal, by 0.3 to 0.5 eV for each Cu atom in our tests against measurement. So it makes the real CuCl, CuBr and CuI unstable, and halides with less Cu too stable.", "A partly filled 5f shell has several states in r²SCAN, and a calculation can end in one that is up to 0.1 eV per atom above the lowest, with another gap and another ranking of the magnetic orders. In our tests against measurement, r²SCAN bound trivalent americium too weakly, by about 0.8 eV for each Am atom, and tetravalent by 0.4. So it can make americium divalent where it really isn't.", "The ground state's moments on americium are the spins alone, without the orbital moments that spin–orbit coupling brings. In trivalent americium, the usual kind, the orbital moment cancels the spin, so americium may really have no moment.", "r²SCAN puts the filled 5f levels of americium too high and the empty ones too low, which can close a gap, and then makes its magnetic order unreliable.", "Without a U, r²SCAN+rVV10 can turn an insulating oxide or halide with moments into a metal.", "r²SCAN+rVV10 can give a metal moments that are too large, or that the real one lacks, and can choose the wrong order."], "caution": "The crystal's structure or ground state is in some doubt; see the notes after the results.", "structure": {"cell": {"a": 10.426}, "sites": [["Cs", "8c", 0.25, 0.25, 0.25], ["Cu", "4a", 0, 0, 0], ["Am", "4b", 0.5, 0.5, 0.5], ["Cl", "24e", 0.2391, 0, 0]], "relaxed_in": "r²SCAN+rVV10", "starting_structure": "a guess, made by putting other elements into another crystal's structure, with its cell estimated from like compounds, by learned potentials and a fit to DFT's volumes"}, "values": {"plasma_frequency_eV": 0.93, "rms_fermi_velocity_1e5_m_per_s": 1.48, "resistivity_times_mean_free_path_1e-16_ohm_m2": 90.7, "spin_polarisation_of_current_percent": 100}, "ground_state": {"method": "r²SCAN+rVV10", "program": "dft", "energy_above_hull_meV_per_atom": 11, "magnetic_order": "ferromagnetic"}, "notes_on_the_results": {"notes": ["The mean plasma frequency is 0.93 eV for the majority spin and 0.00 eV for the minority spin, which add in squares. In these sums the two spins have 0.43 and 0.00 states per eV and atom. With one relaxation time, the current's spin polarisation is 100%, in favour of the majority spin.", "The remaining notes are on the crystal's structure and ground state.", "A distortion to a lower symmetry strains the crystal by up to 0.7% and shifts atoms by up to 0.02 Å, which is averaged out in the structure that is given."]}, "run_times": {"this_property": ["r²SCAN+rVV10 single point with band energies, 7 runs (10 atoms, 7×7×7 k-mesh, spin-polarised): from 21 s (bands at 85 k-points) to 2.2 min (bands at 580 k-points) on 16 vCPUs, summing to 7.8 min.", "BoltzTraP2, band interpolation and Boltzmann transport, 4 runs (10 atoms, 3 bands): from 2 s (44 irreducible k-points) to 5 s (580 irreducible k-points) on 4 vCPUs (AMD EPYC), summing to 13 s.", "Together these used 2.1 vCPU-hours."]}}